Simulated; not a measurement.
{"formula": "Ag2CdGeTe4", "space_group": "I-4", "property": "Raman spectrum", "method": {"name": "harmonic modes at Γ, from force constants by displacements in r²SCAN+rVV10, and Born charges and Raman tensors by perturbation theory in r²SCAN, with Placzek's formula for a powder's areas at 532 nm and 300 K, off resonance", "program": "The DFT code, with our own scripts for the modes, their symmetries and their areas", "known_error": "In our tests on 40 insulators, half of 110 measured Raman lines were met within 1.4%, and nine in ten within 7%."}, "notes": ["Strongest means of largest area. Widths aren't calculated, and a narrow line may stand taller.", "Only a few kinds of bond are examined in naming a mode's motion, so it may also stretch others.", "Stability away from Γ wasn't calculated.", "The values leave out spin–orbit coupling.", "The remaining notes are on the crystal's structure and ground state.", "The ground state's two gaps alone don't show whether spin–orbit coupling has inverted the bands.", "r²SCAN+rVV10 puts Cu's and Ag's filled d levels too high, so such a compound's gap is typically 0.6 to 1.1 eV too narrow, and can close.", "With spin–orbit coupling a gap in r²SCAN+rVV10 is usually too narrow, unless the bands are inverted, so it needn't be nearer the real one than the gap without."], "caution": "Some of these results are doubtful; see the notes after them.", "values": {"lines_allowed_by_symmetry": 15, "strongest_line_cm-1": null, "strongest_line_percent_of_area": null, "strongest_line_efficiency_1e-9_per_cm_per_sr": null, "total_efficiency_1e-9_per_cm_per_sr": null, "lines": [{"frequency_cm-1": 20, "symmetry": "E", "area_percent_of_strongest": null, "kinetic_energy_and_motion": "Ag 48%, Te 41%"}, {"frequency_cm-1": 41, "symmetry": "B", "area_percent_of_strongest": null, "kinetic_energy_and_motion": "Ag 34%, Cd 33%, Te 32%"}, {"frequency_cm-1": 55, "symmetry": "E", "area_percent_of_strongest": null, "kinetic_energy_and_motion": "Te 43%, Cd 24%, Ag 20%"}, {"frequency_cm-1": 55, "symmetry": "B", "area_percent_of_strongest": null, "kinetic_energy_and_motion": "Ag 59%, Te 29%"}, {"frequency_cm-1": 106, "symmetry": "E", "area_percent_of_strongest": null, "kinetic_energy_and_motion": "Ag 65%, Te 19%; stretches Ag–Te"}, {"frequency_cm-1": 119, "symmetry": "B", "area_percent_of_strongest": null, "kinetic_energy_and_motion": "Ag 39%, Te 34%, Cd 20%; stretches Ag–Te"}, {"frequency_cm-1": 121, "symmetry": "A", "area_percent_of_strongest": null, "kinetic_energy_and_motion": "Te 100%; stretches Ag–Te"}, {"frequency_cm-1": 123, "symmetry": "A", "area_percent_of_strongest": null, "kinetic_energy_and_motion": "Te 100%"}, {"frequency_cm-1": 128, "symmetry": "B", "area_percent_of_strongest": null, "kinetic_energy_and_motion": "Te 55%, Ag 32%; stretches Ag–Te"}, {"frequency_cm-1": 137, "symmetry": "E", "area_percent_of_strongest": null, "kinetic_energy_and_motion": "Te 59%, Ag 39%; stretches Ag–Te"}, {"frequency_cm-1": 139, "symmetry": "A", "area_percent_of_strongest": null, "kinetic_energy_and_motion": "Te 100%"}, {"frequency_cm-1": 150, "symmetry": "E", "area_percent_of_strongest": null, "kinetic_energy_and_motion": "Te 55%, Cd 41%"}, {"frequency_cm-1": 162, "symmetry": "B", "area_percent_of_strongest": null, "kinetic_energy_and_motion": "Te 67%, Cd 21%; stretches Ag–Te"}, {"frequency_cm-1": 213, "symmetry": "E", "area_percent_of_strongest": null, "kinetic_energy_and_motion": "Ge 72%, Te 27%; stretches Ge–Te"}, {"frequency_cm-1": 215, "symmetry": "B", "area_percent_of_strongest": null, "kinetic_energy_and_motion": "Ge 73%, Te 26%; stretches Ge–Te"}], "optical_modes_by_where_symmetry_allows_them": {"Raman": "3A", "Raman and infrared": "6B + 6E"}, "mean_electronic_permittivity": 11.7}, "structure": {"cell": {"a": 6.387, "c": 12.422}, "sites": [["Ag", "2a", 0, 0, 0], ["Ag", "2c", 0, 0.5, 0.25], ["Cd", "2b", 0, 0, 0.5], ["Ge", "2d", 0, 0.5, 0.75], ["Te", "8g", 0.2334, 0.2579, 0.8699]], "relaxed_in": "r²SCAN+rVV10", "starting_structure": "a calculated one, made by putting other elements into a structure from the Materials Project or the Crystallography Open Database and relaxing it with the learned potential PET-OMat"}, "ground_state": {"method": "r²SCAN+rVV10", "program": "dft", "energy_above_hull_meV_per_atom": 6, "magnetic_order": "none"}, "notes_on_the_results": {"notes": ["In r²SCAN+rVV10 the least direct gap is only 0.36 eV, under our limit of 0.7 eV, below which a response of third order depends strongly on the gap, and may not be converged. So the lines' areas are unsettled, and nothing that rests on them counts as a value.", "Its lines under 50 cm⁻¹ aren't counted among the strongest, in the shares or in the efficiencies. They lie close to the laser's own line, and their areas go nearly as the inverse square of an unsure frequency. As calculated, and in percent of the strongest line above 50 cm⁻¹, those areas are 4 at 20 and 3 at 41 cm⁻¹.", "By the unsettled areas, the line of largest area above 50 cm⁻¹, at 139 cm⁻¹ and of symmetry A, has an efficiency of 119396 × 10⁻⁹ per cm and steradian, and 58% of the area of all the transverse lines above 50 cm⁻¹. Together, they have 206964 × 10⁻⁹ per cm and steradian.", "In the vibration at 139 cm⁻¹, with the largest move of an atom taken as 0.1 Å, the first-order changes of length include +0.10 Å for Ge–Te (2.61 Å long), −0.05 to −0.01 Å for Ag–Te (2.75 to 2.80 Å long, and changing most at 2.75) and −0.05 Å for Cd–Te (2.81 Å long).", "For the three strongest lines above 50 cm⁻¹ by the unsettled areas, the sites with at least 15% of the kinetic energy are: Te (100%) in the A line at 139 cm⁻¹; Te (100%) in the A line at 121 cm⁻¹; Te (59%) and Ag1 (29%) in the E line at 137 cm⁻¹. An element's sites are numbered in the structure's order.", "With a least direct gap of only 0.36 eV in r²SCAN+rVV10, the Raman strengths are rough, and in our test a gap of 1.2 eV gave ZnO the wrong strongest line. They grow fast as a gap narrows, so any error in the gap shows in them, and a laser of 2.33 eV that is near the real gap, or above it, gives other strengths, by resonance.", "Polar modes are given at their transverse frequencies, with only the Raman area that is scattered within about 15 cm⁻¹ of those. Their longitudinal and oblique waves scatter at other frequencies, up to 221 cm⁻¹, and are left out of the lines, the total and the shares."]}, "run_times": {"this_property": ["r²SCAN+rVV10 finite-difference Γ-point phonons with their ground state (8 atoms, 144 k-points): 2.2 min on 16 vCPUs (AMD EPYC).", "r²SCAN DFPT permittivity and Born charges with their ground state (8 atoms, 144 k-points, further k-points of its own for the field's response): 75 s on 16 vCPUs (AMD EPYC).", "r²SCAN DFPT Raman tensors and χ⁽²⁾ with their ground state (8 atoms, 4×4×4 k-mesh, 7×7×7 k-mesh for the density and further k-points of its own for the field's response): 37 min on 16 vCPUs (AMD EPYC).", "Together these used 11 vCPU-hours."]}}